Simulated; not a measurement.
{"formula": "Sr3BiO6", "space_group": "P2_1/c", "property": "plasma frequency and Fermi velocity", "method": {"name": "r²SCAN", "program": "The DFT code and BoltzTraP2 26.3.1", "known_error": "In our tests on 28 metals, its plasma frequencies missed the measured ones by 13% in the median and were mostly too high, most of all in the magnets Fe and FeSn, at 1.7 and 2.6 times the measured."}, "notes": ["BoltzTraP2 interpolated the bands from 490 irreducible k-points. The sums over the Fermi surface are at 300 K, without spin–orbit coupling. The plasma frequency is Drude's, unscreened. All electrons are taken to have one mean free path λ, which isn't calculated. Correlations that make electrons heavier are left out.", "These are the figures of the magnetic order that is given, and can change much with that order.", "The remaining notes are on the crystal's structure and ground state.", "r²SCAN can give a metal moments that are too large, or that the real one lacks, and can choose the wrong order."], "caution": "The crystal's structure or ground state is in some doubt; see the notes after the results.", "structure": {"cell": {"a": 6.005, "b": 6.266, "c": 10.407, "beta": 124.75}, "sites": [["Sr", "2a", 0, 0, 0], ["Sr", "4e", 0.2226, 0.0543, 0.7432], ["Bi", "2d", 0.5, 0, 0.5], ["O", "4e", 0.1687, 0.1842, 0.4471], ["O", "4e", 0.2456, 0.7274, 0.4246], ["O", "4e", 0.3955, 0.0614, 0.2728]], "relaxed_in": "r²SCAN", "starting_structure": "a calculated one from the Alexandria database"}, "values": {"plasma_frequency_eV": 0.59, "rms_fermi_velocity_1e5_m_per_s": 0.83, "resistivity_times_mean_free_path_1e-16_ohm_m2": 136, "lowest_plasma_frequency_eV": 0.43, "highest_plasma_frequency_eV": 0.75, "resistivity_times_mean_free_path_along_best_axis_1e-16_ohm_m2": 103, "resistivity_times_mean_free_path_along_worst_axis_1e-16_ohm_m2": 195, "spin_polarisation_of_current_percent": -100}, "ground_state": {"method": "r²SCAN", "program": "dft", "energy_above_hull_meV_per_atom": 81, "magnetic_order": "ferromagnetic", "kind_of_order_is_decided_in_this_method": false}, "notes_on_the_results": {"notes": ["The plasma frequency is 0.75 eV at 4° from the normal to the ab plane, 0.54 along b and 0.43 at 4° from a, with a root mean square of 0.59.", "The resistivity times λ is 103 × 10⁻¹⁶ Ω m² at 4° from the normal to the ab plane, 137 along b and 195 at 4° from a, with a harmonic mean of 136.", "The mean plasma frequency is 0.02 eV for the majority spin and 0.59 eV for the minority spin, which add in squares. In these sums the two spins have 0.00 and 0.31 states per eV and atom. With one relaxation time, the current's spin polarisation is 100%, in favour of the minority spin.", "The remaining notes are on the crystal's structure and ground state.", "The magnetic order is undecided, since the lowest states are too close to rank with confidence.", "The crystal's carriers and moments are those of holes in its anions' p bands. A functional without exact exchange spreads such holes too far, and so can a hybrid on the same symmetric structure. A real crystal would probably trap them, on single anions or in bonds between two, and not be a magnetic metal."]}, "run_times": {"this_property": ["r²SCAN single point with band energies, 5 runs (20 atoms, 280 k-points, spin-polarised): from 34 s (bands at 185 k-points) to 70 s (bands at 320 k-points) on 16 vCPUs (AMD EPYC), summing to 4.5 min.", "BoltzTraP2, band interpolation and Boltzmann transport, 3 runs (20 atoms, 18 bands): from 4 s (74 irreducible k-points) to 5 s (490 irreducible k-points) on 4 vCPUs (AMD EPYC), summing to 13 s.", "Together these used 72 vCPU-minutes."]}}